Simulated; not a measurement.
{"formula": "Y2O2Se", "space_group": "P6_3/mmc", "property": "Bader charges", "method": {"name": "r²SCAN, with Bader's analysis of the density", "program": "our DFT code", "known_error": "In our tests on over 100 crystals, our DFT code's and VASP's mean charges of an element differed by 0.01 e in the median, and by about 0.3 e at most, in perchlorates, where our DFT code's match a calculation with all the electrons."}, "notes": ["A Bader charge is not an oxidation state: in a salt it's usually smaller, and in an alloy it also counts how the atoms share the space.", "Our own script averages the atoms' charges, and gives any maximum of the density on a bond between two like atoms of a non-metal or metalloid to those atoms.", "The remaining notes are on the crystal's structure and ground state.", "The gap in r²SCAN is typically 20 to 30% too narrow, by our tests."], "values": {"mean_charges_e": {"Y": 2.14, "O": -1.45, "Se": -1.38}, "mean_basin_volumes_Å3": {"Y": 13.3, "O": 14.9, "Se": 30.5}}, "structure": {"cell": {"a": 3.826, "c": 13.682}, "sites": [["Y", "4f", "1/3", "2/3", 0.1039], ["O", "4f", "1/3", "2/3", 0.5629], ["Se", "2b", 0, 0, 0.25]], "relaxed_in": "r²SCAN", "starting_structure": "a calculated one from the Alexandria database"}, "ground_state": {"method": "r²SCAN", "program": "our DFT code", "energy_above_hull_meV_per_atom": 0, "magnetic_order": "none"}, "run_times": {"this_property": ["Our DFT code, r²SCAN single point with Bader charges (10 atoms, 300 k-points): 10 s on 4 vCPUs (AMD EPYC)."]}}